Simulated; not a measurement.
{"fragment": "Ru(CH3CH)", "formula": "RuC2H4", "face": "Ru(10-15)", "about": "Part of a network of reactions for the thermal atomic layer deposition of Ru on itself. The slab was cut from the crystal at rev-vdW-DF2's lattice (a = 2.711, c = 4.276 Å), and is 7.2 Å thick, with its lowest 50% of atoms held. It has narrow (0001) terraces, between steps of both close-packed sorts. In rev-vdW-DF2's tests of this slab with Cl, CO and an adatom, a finer k-mesh than the energies' moved an energy of adsorption by up to 0.01 eV (0.6%), a wider cell (where the site was the same) by 0.01 eV (0.6%), and more held layers by 0.13 eV (7.0%), where the percentages are of those energies' mean size.", "method": "Plane-wave PAW DFT. rev-vdW-DF2 made the structures and vibrations, from starts that learned potentials proposed, and r²SCAN+rVV10, optB88-vdW and RPBE are single points on those structures. optB88-vdW is close kin to rev-vdW-DF2, so their agreement shows little, and RPBE has no dispersion, so it binds large fragments too weakly. A star marks what is adsorbed. Each fragment is alone in its cell on a clean face, where a film that grows is crowded and rough. Energies are electronic, with no zero-point energy unless they say so. The slab is Ru80, with its lowest 40 atoms held, in a cell of 1.35 nm² by 25 Å, with a dipole correction. Its k-mesh is 2×2 shifted for structures and 3×3 for energies, which are extrapolated from a Gaussian smearing of 0.2 eV. Each energy had a search for lower electronic states. rev-vdW-DF2's also tested for a magnet, and the other methods have spin only where it found one. Free molecules and solids were relaxed in rev-vdW-DF2 too, in cells and meshes of their own, and each method has one cutoff for them and the slab. Atoms count as bonded within 1.22 times the sum of their covalent radii plus 0.1 Å, and hollows of different stacking aren't told apart. Wavenumbers are with the slab held still, so by the reduced mass the stretch of a bond to one of its atoms is too low, by up to about half where that atom is much the lighter.", "search": "The learned potential PET-MAD relaxed 112 starts, which were made by docking it at random sites. It then tried 64 changes to the lowest. Another learned potential relaxed 144 more starts. DFT relaxed 5 of the proposed structures.", "known_errors": ["Against 9 binding energies of H, O and small molecules on Ru, Rh and Ir, derived from measurements, the mean absolute error was 0.33 eV (29% of the mean size) in rev-vdW-DF2, 0.49 (43%) in r²SCAN+rVV10, 0.33 (29%) in optB88-vdW and 0.29 (25%) in RPBE. In rev-vdW-DF2, all of them were too strong. RPBE's error is mostly that of NH₃ and two alkanes, which it binds too weakly or not at all. In rev-vdW-DF2, 7 differences between them of over 0.2 eV (0.61 on average) were 25% off, and 100% had the right sign. So rev-vdW-DF2 missed our pass mark (0.2 eV and 25%, with differences under 50% off and 85% right in sign). Trends between faces are barely tested. No measured case had a halogen, a precursor or a large ligand, or was on Mo or a compound.", "In all 26 whole reactions that were checked against tabulated enthalpies (of metal halides, carbonyls and RuO₄), all four methods put the way from the gaseous precursor to the film too far uphill, by a mean 1.6 to 1.9 eV a molecule (47% to 57% of the mean size). Their spread doesn't show this error, and how it's shared among the steps is unknown.", "A random 75 early fragments were searched again, about three times as hard and from another seed. In rev-vdW-DF2 that found a state over 0.1 eV lower (3% of a mean formation energy) in 6 of them, by at most 0.8 eV. The larger ones among them had had about 50 to 65 starts on PET-MAD, where later ones have 112."], "first_starts_that_became_something_else_on_PET-MAD": {"Ru(CH3C)* + H*": 1}, "formation_energy_eV": {"reaction": "Ru(solid) + 2 CH4(g) → Ru(CH3CH)* + 2 H2(g)", "rev-vdW-DF2": 1.17, "r²SCAN+rVV10": 1.17, "optB88-vdW": 1.23, "RPBE": 1.79, "range": "0.62 eV, 46% of their mean size (0.06 eV without RPBE)", "signs": "agree"}, "in_rev-vdW-DF2": {"bonded": "Ru to 5 Ru; C to 2 Ru; H to 1 Ru", "bonds_to_the_slab_Å": {"Ru1–Ru(s)": [2.47, 2.49, 2.59, 2.59, 2.65], "C2–Ru(s)": [2.11, 2.25], "H3–Ru(s)": [1.86]}, "own_bonds_Å": {"Ru1–C2": 2.05, "C2–H3": 1.2, "C2–C4": 1.52, "C4–H5": 1.1, "C4–H6": 1.1, "C4–H7": 1.1}, "bader_charge_e": -0.25, "bader_charges_e": {"Ru1": 0.15, "C2": -0.45, "H3": -0.04, "C4": 0.04, "H5": 0.01, "H6": 0.02, "H7": 0.01}, "work_function_eV": {"clean": 4.87, "with_it": 4.57}, "d_band_centre_of_the_bonded_atoms_when_clean_eV": -1.45, "largest_move_of_a_slab_atom_Å": 0.11, "wavenumbers_cm-1": "91 111 152 160 189 213 287 334 468 593 964 970 1031 1338 1417 1419 1466 2006 2912 2966 2998", "poses_and_their_eV_above_it_on_the_structures_mesh": [["Ru to 5 Ru; C to 2 Ru; H to 1 Ru", 0.0], ["Ru to 5 Ru; C to 1 Ru", 0.16], ["Ru to 5 Ru; C to 1 Ru", 0.26]], "structure_Å": "Ru1 0.00 0.00 0.53; C2 1.75 0.10 1.60; H3 2.28 1.17 1.69; C4 1.93 -0.46 3.00; H5 1.47 -1.46 3.08; H6 3.00 -0.55 3.26; H7 1.46 0.20 3.75; Ru(s) -0.23 1.40 -1.50; Ru(s) 0.09 -1.44 -1.49; Ru(s) -2.34 -0.26 -0.68; Ru(s) 1.97 1.55 -0.10; Ru(s) 2.28 -1.06 -0.08"}, "run_times": ["a search for a fragment's poses with the learned potential PET-MAD (87 atoms): 399 s on 16 vCPUs (AMD EPYC).", "relaxations with a learned potential, and not DFT (87 atoms): 25 s on one shared H100.", "rev-vdW-DF2 relaxation of a slab, 6 runs (80 to 87 atoms): 45 to 924 s each on 16 vCPUs (AMD EPYC, Intel Xeon).", "rev-vdW-DF2 single point on a slab, with a search for lower electronic states, 3 runs (80 to 87 atoms): 31 to 440 s each on 16 vCPUs (AMD EPYC).", "r²SCAN+rVV10 single point on a slab, with a search for lower electronic states, 2 runs (80 to 87 atoms): 170 to 270 s each on 16 vCPUs (AMD EPYC).", "optB88-vdW single point on a slab, with a search for lower electronic states, 2 runs (80 to 87 atoms): 45 to 71 s each on 16 vCPUs (AMD EPYC).", "RPBE single point on a slab, with a search for lower electronic states, 2 runs (80 to 87 atoms): 39 to 71 s each on 16 vCPUs (AMD EPYC).", "rev-vdW-DF2 force constants of an adsorbate by finite differences in the DFT code, 2 runs (87 atoms): 626 to 805 s each on 16 vCPUs (Intel Xeon)."]}